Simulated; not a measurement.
{"material": "amorphous Sn₆₂Zn₃₈ oxide", "nominal_atomic_percent": {"O": 61.83, "Sn": 23.66, "Zn": 14.5}, "how_its_cells_were_made": "The learned potential PET-MAD-S 1.6 cooled 6 melts of about 101 atoms (starting temperature 3200 to 3600 K) at 71 to 230 K/ps, with its pressure corrected to DFT's, to 45% of their starting temperature, and then to 300 K in a few ps. VASP, in r²SCAN+rVV10 without spin, then relaxed each glass's atoms and volume at 0 K. Springs kept the hot anions from pairing. So fast a quench leaves more disorder than a real glass has, and the composition may really crystallise or unmix.", "cells": 6, "density": {"method": "The volume that VASP's r²SCAN+rVV10 gave after the learned potential's quench.", "known_error": "It was 4% from the measured density (root mean square) in 45 oxide glasses and dense films.", "g_per_cm3": 6.3}, "thermal_conductivity": {"method": "Calculated by the harmonic theory of Allen and Feldman, in r²SCAN+rVV10 without spin, by our plane-wave PAW DFT code. That relaxed each cell's atoms again at its volume, to 0.003 eV/Å, and found its force constants by perturbation theory, at 500 eV and Γ. They were interpolated to 4×4×4 wavevectors, with the long-ranged forces of the Born charges. A mode's diffusivity sums its couplings to the others by the heat flux, and we gave that sum's delta function a Gaussian's standard deviation of 0.98 to 1 meV, which is four spacings of the lower half of the modes. The modes have Bose–Einstein statistics, and the structure is frozen at every temperature. Anharmonicity, the long free paths of sound waves, any electrons' heat and a film's interfaces are left out.", "known_error": "It usually reads low, and it failed its check on films. For about 55 bulk oxide glasses at room temperature, it gave a median 0.8 of the measured value, and 0.65 to 1.1 for eight in ten. About a quarter of those were measured as diffusivities, which we multiplied by our own heat capacities. For 19 oxide and nitride films the median was 0.8 too, but that range was 0.5 to 1.6, and it predicted the changes between one laboratory's films no better than assuming none. In–Zn and In–Ga–Zn oxides read 0.45 to 0.75, and no oxide of Hf or Zr could be checked. Other temperatures are nearly unchecked, and the cold values can be much lower still, as Si₃N₄'s was at 100 K.", "numerical_tests": "In tests on three to fourteen oxide cells each, other k-points, a higher cutoff or HSE06 moved the value at 300 K by under 2%. Twice the atoms moved Al₂O₃'s by 2%, and SiO₂'s by −1 ± 8%. VASP's force constants, with our own sum, agreed within 3% in two cells.", "cautions": ["Some of these results are doubtful; see the notes after them."], "at_300_k_w_per_m_k": 0.797, "its_standard_error_over_the_cells": 0.01, "by_cell_at_300_k_w_per_m_k": {"1": 0.746, "2": 0.789, "3": 0.788, "4": 0.805, "5": 0.844, "6": 0.812}, "thermal_diffusivity_at_300_k_mm2_per_s": 0.313, "by_temperature_w_per_m_k": {"100 K": 0.44, "150 K": 0.582, "200 K": 0.681, "250 K": 0.75, "300 K": 0.797, "400 K": 0.856, "500 K": 0.888, "600 K": 0.906}, "notes_on_the_results": {"cautions": ["In cell 4, the Bragg reflections are near or over our limit for a glass, so there may be some crystalline order."]}}, "minimum_thermal_conductivity": {"method": "Cahill and Pohl's formula, for comparison, with the speeds of sound from Voigt's averages of VASP's r²SCAN+rVV10 elastic constants. For those a learned potential proposed how the ions follow a strain.", "known_error": "For about 75 oxides and nitrides, the value at 300 K was a median 1.0 times the measured one, and 0.7 to 1.6 for eight in ten. Such cells' Young's moduli average about a fifth under the measured ones, so the speeds are probably a tenth low.", "longitudinal_and_transverse_speeds_km_per_s": [5.09, 2.55], "at_300_k_w_per_m_k": 0.94, "at_high_temperature_w_per_m_k": 1.1}, "thermodynamics": {"method": "Our harmonic sums over the same r²SCAN+rVV10 modes of our DFT code, at constant volume.", "known_error": "They weren't checked against measurements. They leave out anharmonicity, expansion, the glass transition and the configurational entropy.", "heat_capacity_j_per_g_k": {"100 K": 0.177, "150 K": 0.259, "200 K": 0.323, "250 K": 0.37, "300 K": 0.404, "400 K": 0.448, "500 K": 0.472, "600 K": 0.487}, "vibrational_entropy_at_300_k_j_per_k_and_mole_of_atoms": 21.0, "zero_point_energy_mev_per_atom": 65.3}, "vibrations": {"method": "Our sums over the same harmonic r²SCAN+rVV10 modes and Allen–Feldman diffusivities of our DFT code, with the cells pooled. A participation ratio is 1 where all atoms share a mode's energy equally.", "known_error": "They weren't checked against measurements. In four cells of various glasses, VASP's wavenumbers agreed within about 5 cm⁻¹ (root mean square). So small a cell describes the lowest band poorly, and overstates a localised mode's participation ratio.", "columns": ["per cent of the modes", "their mean diffusivity in mm²/s", "per cent of the conductivity at 300 K", "their mean participation ratio at Γ", "per cent of the infrared intensity at Γ, by the Born charges of every cell"], "by_wavenumber_per_cm": {"0 to 50": [1.7, 0.876, 6.0, 0.22, 0.2], "50 to 100": [8.5, 0.463, 16.1, 0.26, 1.5], "100 to 150": [11.3, 0.398, 18.1, 0.31, 2.4], "150 to 200": [9.9, 0.373, 14.5, 0.37, 4.4], "200 to 250": [9.0, 0.315, 10.7, 0.39, 5.8], "250 to 300": [7.9, 0.246, 7.0, 0.38, 8.2], "300 to 350": [6.4, 0.217, 4.7, 0.33, 10.1], "350 to 400": [5.4, 0.196, 3.4, 0.25, 8.9], "400 to 450": [5.8, 0.236, 4.1, 0.23, 13.2], "450 to 500": [6.1, 0.251, 4.2, 0.26, 12.1], "500 to 550": [6.0, 0.247, 3.8, 0.27, 9.9], "550 to 600": [5.9, 0.226, 3.1, 0.24, 8.7], "600 to 650": [5.1, 0.205, 2.2, 0.2, 5.5], "650 to 700": [4.8, 0.155, 1.4, 0.16, 4.5], "700 to 750": [3.7, 0.108, 0.7, 0.11, 3.2], "750 to 800": [2.0, 0.038, 0.1, 0.05, 1.2], "800 to 850": [0.3, 0.014, 0.0, 0.02, 0.4]}}, "dielectric_response": {"method": "Perturbation theory in r²SCAN+rVV10 by our DFT code, on a shifted 2×2×2 mesh, with the ions' part from the harmonic modes at Γ. One soft mode can dominate that part in a cell, so these are medians over every cell.", "known_error": "These weren't themselves checked against measurements. In 356 oxide cells both constants were a median 2% above those of a method in VASP, whose static constant erred by about 25% against measured oxides. That one was 1.6 to 1.8 times too high for five of nine films with much La or Zr, and only 0.4 to 0.6 of the four highest measured constants, those of Nb₂O₅, SrTa₂O₆, LaLuO₃ and a bismuth borate.", "electronic_dielectric_constant": 4.25, "static_dielectric_constant": 16.5, "mean_born_charges_e": {"O": -2.06, "Sn": 4.02, "Zn": 2.23}}, "notes_on_the_results": {"remarks": ["1 of the 6 melts showed Bragg peaks at first, and ended amorphous only when cooled again, faster."]}, "run_times": ["r²SCAN+rVV10 relaxation, perturbation theory with a field and Allen–Feldman sums in our DFT code, 6 runs (100 to 102 atoms): 659 to 811 s each on 16 vCPUs (AMD EPYC)."]}